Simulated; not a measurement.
{"fragment": "Si3H8", "formula": "Si3H8", "covered_by": "CH2CHCH2*, 3 in the cell, or 2.9 a nm²", "face": "δ-Ni₂Si(100)", "about": "Part of a network of reactions for the thermal atomic layer deposition of Ni2Si on itself. The slab was cut from the crystal at rev-vdW-DF2's lattice (a = 5.016, b = 3.715, c = 7.040 Å), and is 6.9 Å thick, with its lowest 44% of atoms held and Ni outermost. In rev-vdW-DF2 it had the lowest surface energy, by only 1 to 3%, of 57 endings of 9 low-index faces that aren't polar, each in its smallest cell, at chemical potentials midway between those of the film's equilibria with its two neighbouring solids. In rev-vdW-DF2's tests of this slab with Cl, CO and an adatom, a finer k-mesh than the energies' moved an energy of adsorption by up to 0.007 eV (0.5%), a wider cell (where the site was the same) by 0.009 eV (0.7%), and more held layers by 0.07 eV (5.0%), where the percentages are of those energies' mean size. The film is taken to be this form of the crystal, though it may grow in another, or be amorphous.", "method": "Plane-wave PAW DFT in our DFT code. rev-vdW-DF2 made the structures and vibrations, from starts that learned potentials proposed, and r²SCAN+rVV10, optB88-vdW and RPBE are single points on those structures. optB88-vdW is close kin to rev-vdW-DF2, so their agreement shows little. RPBE has no dispersion, so it binds large fragments too weakly, to the slab and to each other. A star marks what is adsorbed. Energies are electronic, with no zero-point energy unless they say so. PET-MAD ran with D3 dispersion. The slab is Ni48Si24, with its lowest 32 atoms held, in a cell of 1.05 nm² by 25 Å, with a dipole correction. Its k-mesh is 2×2 shifted for structures and 3×3 for energies, which are extrapolated from a Gaussian smearing of 0.2 eV. Each energy had a search for lower electronic states. rev-vdW-DF2's also tested for a magnet, and the other methods have spin only where it found one. In a bond or a structure the slab's atoms are marked (s) and the layer's (l), and z is from the slab's highest atom under the layer alone. Atoms count as bonded within 1.22 times the sum of their covalent radii plus 0.1 Å, and hollows of different stacking aren't told apart. Wavenumbers are with the slab held still, so by the reduced mass the stretch of a bond to one of its atoms is too low, by up to about half where that atom is much the lighter. The layer is held still too, so the stretch of a heavy atom's bond to one of its light atoms can be several times too low. The layer's copies are spectators, and whatever the equation names is added to them. Every structure has that same count, which stay whole on the slab but are arranged anew, and its energy is taken against the layer alone, as its own search arranged it, which needn't be the lowest way. What is added can squeeze the spectators into the rest of a small cell, which can cost more than on a wide face at this coverage. Only a metal atom that is added, bare or in a complex, may bond to spectators, and not if one of its ligands is their like. Any other bond to one counts as another species, and so as another step. Whether such a layer would form, or last at a process's temperature, isn't tested here.", "the_layer_alone_in_rev-vdW-DF2": {"copies_by_their_bonds": {"C to 1 Ni (×3)": 3}}, "known_errors": ["Against 9 binding energies of H, O and small molecules on Ru, Rh and Ir, derived from measurements, the mean absolute error was 0.33 eV (29% of the mean size) in rev-vdW-DF2, 0.49 (43%) in r²SCAN+rVV10, 0.33 (29%) in optB88-vdW and 0.29 (25%) in RPBE. In rev-vdW-DF2, all of them were too strong. RPBE's error is mostly that of NH₃ and two alkanes, which it binds too weakly or not at all. In rev-vdW-DF2, 7 differences between them of over 0.2 eV (0.61 on average) were 25% off, and 100% had the right sign. So rev-vdW-DF2 missed our pass mark (0.2 eV and 25%, with differences under 50% off and 85% right in sign). Trends between faces are barely tested. No measured case had a halogen, a precursor or a large ligand, or was on Mo or a compound.", "That check is of clean faces. Among spectators only two values were checked, water's binding among O on Ru and CO's barrier to burning among O on Rh (with 0.44 of a layer, against the measured 0.5), and the mean absolute error was 0.18 eV (20% of the mean size) in rev-vdW-DF2, 0.33 (37%) in r²SCAN+rVV10, 0.18 (21%) in optB88-vdW and 0.27 (30%) in RPBE. These are too few for a pass.", "A lower arrangement may exist. A fragment that is no step's reactant has seldom had such a start.", "Of 161 random states and tops on covered faces, a search twice as long from another seed found one lower by over 0.1 eV for 29 (18%), by 1.12 eV at most, and only a higher one for 25. It found one for 1 of the 2 that had none.", "In 14 random cases with no spin in the narrower cells, VASP's r²SCAN+rVV10 gave the saddles' heights over their two ends within 0.008 eV of this program's on average (1.0% of their mean size), and 0.04 eV at worst."], "search": "The learned potential PET-MAD relaxed 56 starts, and then 32 changes to the lowest. The starts brought the free molecule down onto the layer or into a hole in it, or took its poses from the clean face, so a lower form may lie behind a barrier. Some were set aside, as it broke up (12 starts). Another learned potential relaxed the lowest again. DFT relaxed 6 of the proposed structures.", "reaction": "Si3H8(g) → Si3H8*", "its_energy_eV": {"clean": {"rev-vdW-DF2": -3.5, "r²SCAN+rVV10": -3.94, "optB88-vdW": -3.22, "RPBE": -2.22}}, "entrance": "PET-MAD pressed the molecule through the layer onto the slab and lifted it off in several ways, and DFT relaxed only the highest point of the lowest one or two, with the height of its centre held and springs that keep its bonds from stretching far, which can raise it. A point whose layer then moved by over 0.8 Å is passed over, so the easiest way in may be lower. It lay 4.9 Å from the slab, and at -0.28 eV against the free molecule in rev-vdW-DF2. So no clear barrier over the gas was seen, but the potential may hide one further in. The layer moved by up to 0.3 Å in that relaxation, so a point further in may lie higher.", "in_rev-vdW-DF2": {"bonded": "Si to 1 Ni; Si to 2 Ni (×2); H to 1 Ni (×3)", "bonded_on_the_clean_face": "Si to 1 Ni and 1 Si; Si to 2 Ni (×2); H to 1 Ni (×3)", "bonds_to_the_slab_Å": {"Si1–Ni(s)": [2.29], "Si5–Ni(s)": [2.28, 2.32], "H6–Ni(s)": [1.59], "Si8–Ni(s)": [2.25, 2.38], "H10–Ni(s)": [1.56], "H11–Ni(s)": [1.57]}, "own_bonds_Å": {"Si1–H2": 1.5, "Si1–H3": 1.52, "Si1–H4": 1.5, "Si1–Si5": 2.77, "Si5–H6": 1.71, "Si5–H7": 1.51, "Si5–Si8": 2.36, "Si8–H9": 1.5, "Si8–H10": 1.76, "Si8–H11": 1.71}, "bader_charge_e": 0.05, "bader_charges_e": {"Si1": 1.92, "Si5": 1.19, "Si8": 1.43}, "work_function_eV": {"the_layer_alone": 4.24, "with_it": 4.42}, "wavenumbers_cm-1": "124 148 167 199 232 247 272 283 302 386 418 470 473 478 557 610 630 656 681 889 895 946 959 1053 1107 1497 1603 1680 2014 2064 2080 2110 2124", "to_the_nearest_spectators_Å": ["H2–H(l) 1.77", "Si1–H(l) 2.74", "Si8–H(l) 2.88"], "structure_Å": "Si1 0.00 0.00 1.99; H2 -1.34 -0.64 1.82; H3 -0.33 1.11 2.96; H4 0.73 -1.00 2.83; Si5 1.65 2.18 1.55; H6 2.96 3.14 1.01; H7 2.27 1.82 2.88; Si8 -0.08 3.79 1.53; H9 -0.49 4.46 2.81; H10 -1.57 2.86 1.39; H11 0.78 5.14 0.95; Ni(s) 1.04 0.60 0.03; Ni(s) 2.84 2.44 -0.42; Ni(s) 0.22 4.98 -0.51; Ni(s) -1.47 3.18 -0.13; H(l) -2.73 0.39 1.43; H(l) 2.60 -0.84 2.21; H(l) -2.70 4.89 1.96"}, "doubts": ["Some of these results are doubtful; see the notes after them."], "notes_on_the_results": {"doubts": ["On PET-MAD 12 of 56 starts of Si3H8* broke up, so it may split where it reaches the slab, as most of those starts put it in a ready hole in the layer. Its state is only the lowest that stayed whole.", "On PET-MAD 71 of 112 starts of Si3H8* on the clean face broke up, so it may split as it lands. Its state is only the lowest that stayed whole."]}, "run_times": ["a search for a fragment's layers with the learned potential PET-MAD (152 atoms): 7,235 s on 16 vCPUs (AMD EPYC).", "anneals by molecular dynamics, and relaxations with a learned potential, and not DFT (96 atoms): 108 s on one shared H100.", "relaxations with a learned potential, and not DFT, 2 runs (96 to 107 atoms): 1 to 2 s each on one shared H100.", "rev-vdW-DF2 relaxation of a slab in our DFT code, 11 runs (96 to 107 atoms): 134 to 561 s each on 16 vCPUs (AMD EPYC, Intel Xeon).", "rev-vdW-DF2 single point on a slab in our DFT code, with a search for lower electronic states, 6 runs (96 to 107 atoms): 31 to 431 s each on 16 vCPUs (AMD EPYC).", "a search for a fragment's poses with the learned potential PET-MAD (83 atoms): 1,081 s on 16 vCPUs (AMD EPYC).", "a search for a fragment's poses among spectators with the learned potential PET-MAD (107 atoms): 1,103 s on 16 vCPUs (AMD EPYC).", "r²SCAN+rVV10 single point on a slab in our DFT code, with a search for lower electronic states, 4 runs (96 to 107 atoms): 183 to 459 s each on 16 vCPUs (AMD EPYC, Intel Xeon).", "optB88-vdW single point on a slab in our DFT code, with a search for lower electronic states, 4 runs (96 to 107 atoms): 44 to 76 s each on 16 vCPUs (AMD EPYC, Intel Xeon).", "RPBE single point on a slab in our DFT code, with a search for lower electronic states, 4 runs (96 to 107 atoms): 33 to 63 s each on 16 vCPUs (AMD EPYC).", "rev-vdW-DF2 force constants of an adsorbate by finite differences in our DFT code, 2 runs (107 atoms): 343 to 731 s each on 16 vCPUs (AMD EPYC, Intel Xeon).", "rev-vdW-DF2 relaxation with a molecule's height held in our DFT code, with the learned potential PET-MAD choosing the steps, 2 runs (107 atoms): 84 to 159 s each on 16 vCPUs (AMD EPYC, Intel Xeon)."]}